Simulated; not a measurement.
{"series": "Capture at the levels of Zn_Ga–v_As in zinc-blende GaAs", "what_changes": "the charge", "about": "These values are gathered from the members' own records, and the series may have further members that aren't given here. A pair of members is compared in the methods that have both. The methods disagree on it if two put it in opposite orders, each by more than any stated margin, and it's otherwise too close to tell if one is within that margin. Signs are counted likewise. A percentage is null where the mean size is within the margin. Agreement between methods doesn't show that they're right.", "quantities": [{"quantity": "the level above the valence band, in eV", "methods_and_checks": ["DFT, in supercells of 120 to 224 sites, with the screened hybrid HSE06, r²SCAN with 1/ε∞ of exact exchange (DD-r²SCAN), the middle-range hybrid HISS and plain r²SCAN. Each has its own band edges and its own curves, along the line between the two charges' minima. A small v is a vacancy. HSE06's levels passed their lab check, missing 55 measured ones, mostly in Si, Ge and GaN, by 0.13 eV on average (10% of the gap), while HISS's and r²SCAN's failed it. HSE06's differences within a host missed by 0.14 eV, nearly their own mean size, its only three in oxides were about 0.4 eV too shallow, and no gate oxide or silicon nitride was checked."], "members": [{"member": "(+2/+1)", "note": "+1 is never the stable charge. Its own record has further notes.", "HSE06": 0.51, "HISS": 0.71, "r²SCAN": 0.23}, {"member": "(+1/0)", "note": "+1 is never the stable charge. Its own record has further notes. It's outside the gap in r²SCAN.", "HSE06": 0.08, "DD-r²SCAN": 0.14, "r²SCAN": -0.1}, {"member": "(0/-1)", "note": "-1 is never the stable charge. Its own record has further notes.", "HSE06": 1.09, "DD-r²SCAN": 1.04, "HISS": 1.33, "r²SCAN": 0.81}, {"member": "(-1/-2)", "note": "-1 is never the stable charge. Its own record has further notes.", "HSE06": 1.08, "DD-r²SCAN": 1.09, "HISS": 1.33, "r²SCAN": 0.85}]}, {"quantity": "the mean of the two charges' relaxation energies, in eV", "methods_and_checks": ["DFT, in supercells of 120 to 224 sites, with the screened hybrid HSE06, r²SCAN with 1/ε∞ of exact exchange (DD-r²SCAN), the middle-range hybrid HISS and plain r²SCAN. Each has its own band edges and its own curves, along the line between the two charges' minima. A small v is a vacancy. These missed their lab check: 20 in HSE06, mostly in GaN, were too large by 0.17 eV on average (53% of their mean), as an offset and not a factor, though changes within a host were good to 28%."], "members": [{"member": "(+2/+1)", "note": "+1 is never the stable charge. Its own record has further notes."}, {"member": "(+1/0)", "note": "+1 is never the stable charge. Its own record has further notes. HSE06's, DD-r²SCAN's, HISS's and r²SCAN's rest on an extended curve."}, {"member": "(0/-1)", "note": "-1 is never the stable charge. Its own record has further notes."}, {"member": "(-1/-2)", "note": "-1 is never the stable charge. Its own record has further notes."}]}, {"quantity": "the classical barrier to capturing an electron, in eV, where the level is in the gap and the curves give one under 2.5", "methods_and_checks": ["DFT, in supercells of 120 to 224 sites, with the screened hybrid HSE06, r²SCAN with 1/ε∞ of exact exchange (DD-r²SCAN), the middle-range hybrid HISS and plain r²SCAN. Each has its own band edges and its own curves, along the line between the two charges' minima. A small v is a vacancy. These missed their lab check: half of 16 in HSE06 were 0.12 to 2.3 eV where the measured activation energy is under 0.09, so a high one doesn't show that the real capture is slow."], "members": [{"member": "(+2/+1)", "note": "+1 is never the stable charge. Its own record has further notes. HSE06's is not found, as the level stops moving."}, {"member": "(+1/0)", "note": "+1 is never the stable charge. Its own record has further notes. HSE06's is not found, as the level stops moving."}, {"member": "(0/-1)", "note": "-1 is never the stable charge. Its own record has further notes.", "HSE06": 0.03, "DD-r²SCAN": 0.02, "HISS": 0.01, "r²SCAN": 0.06}, {"member": "(-1/-2)", "note": "-1 is never the stable charge. Its own record has further notes.", "HSE06": 0.05, "DD-r²SCAN": 0.06, "HISS": 0.06, "r²SCAN": 0.09}], "agreement": {"margin": 0.03, "all methods": {"on_each_member's_sign": {"disagree": 0}, "on_each_pair's_order": {"agree": 0, "disagree": 0}}, "DD-r²SCAN against HSE06": {"on_each_member's_sign": {"disagree": 0}, "on_each_pair's_order": {"agree": 0, "disagree": 0}, "mean_difference": 0.0, "mean_absolute_difference_as_percent_of_the_mean_size": 25.0, "mean_absolute_difference_in_changes_between_members_as_percent_of_their_mean_size": null}, "HISS against HSE06": {"on_each_member's_sign": {"disagree": 0}, "on_each_pair's_order": {"agree": 0, "disagree": 0}, "mean_difference": -0.005, "mean_absolute_difference_as_percent_of_the_mean_size": 37.5, "mean_absolute_difference_in_changes_between_members_as_percent_of_their_mean_size": null}, "r²SCAN against HSE06": {"on_each_member's_sign": {"disagree": 0}, "on_each_pair's_order": {"agree": 0, "disagree": 0}, "mean_difference": 0.035, "mean_absolute_difference_as_percent_of_the_mean_size": 87.5, "mean_absolute_difference_in_changes_between_members_as_percent_of_their_mean_size": null}}}, {"quantity": "the classical barrier to capturing a hole, in eV, where the level is in the gap and the curves give one under 2.5", "methods_and_checks": ["DFT, in supercells of 120 to 224 sites, with the screened hybrid HSE06, r²SCAN with 1/ε∞ of exact exchange (DD-r²SCAN), the middle-range hybrid HISS and plain r²SCAN. Each has its own band edges and its own curves, along the line between the two charges' minima. A small v is a vacancy. These missed their lab check: half of 16 in HSE06 were 0.12 to 2.3 eV where the measured activation energy is under 0.09, so a high one doesn't show that the real capture is slow."], "members": [{"member": "(+2/+1)", "note": "+1 is never the stable charge. Its own record has further notes. HISS's rests on an extended curve.", "HSE06": 0.0, "DD-r²SCAN": 0.0, "HISS": 0.0, "r²SCAN": 0.03}, {"member": "(+1/0)", "note": "+1 is never the stable charge. Its own record has further notes.", "HISS": 0.09}, {"member": "(0/-1)", "note": "-1 is never the stable charge. Its own record has further notes. HSE06's is not found, as the level stops moving."}, {"member": "(-1/-2)", "note": "-1 is never the stable charge. Its own record has further notes. HSE06's rests on an extended curve. In HSE06 the carrier moves to other atoms on the way to the valence band, and the curves follow it."}]}]}